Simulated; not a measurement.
{"property": "capture of carriers at a defect's level", "host": "bixbyite Y₂O₃", "formula": "Y2O3", "space_group": "Ia-3", "defect": "Fe on a site of Y", "symbol": "Fe_Y", "level": "(0/-1)", "lies_on": "site 1 of Y's 2 kinds (6 O at a mean 2.28 Å in the crystal)", "series": ["Capture at the levels of Fe_Y in bixbyite Y₂O₃", "Capture at the (0/-1) level of Fe_Y in bixbyite Y₂O₃, alone and with a neighbouring defect", "Capture at the (0/-1) level of defects on a site of Y in bixbyite Y₂O₃", "Capture at the (0/-1) level of Fe on a cation's site, in several hosts"], "method": "Every value is calculated by DFT, and not measured, in our plane-wave PAW DFT code. Each is under its method's name: the screened hybrid HSE06; DD-r²SCAN, which is r²SCAN with a share of 1/ε∞ = 0.267 of unscreened exact exchange; the middle-range hybrid HISS; or plain r²SCAN, whose gap is too narrow. The cell has 160 sites, on r²SCAN's lattice, with one mean-value k-point and smooth cutoffs centred on 510 eV (HSE06 and HISS) and 540 eV (DD-r²SCAN and r²SCAN). Each charge's start came from a search of many sites, shapes and spins in r²SCAN and HSE06. HSE06 relaxed those starts. To find two states that a downhill path joins, one charge's structure is then given the other charge and relaxed. Each method relaxed both states at those spins, and followed each along the line through the minima, with closed shells kept unpolarised. Lower electronic states were searched for at both minima's structures, and not at the other points. The points take a looser SCF tolerance than the default, which moved a test's energy by under 0.2 meV. Where the carrier leaves its orbital on the defect, the difference of the two curves is extended as a straight line. Levels have Kumagai and Oba's correction (Phys. Rev. B 89, 195205), and count from that method's own band edges. The ions beyond the cell are added, as a second vibration that a point charge displaces, to the relaxation energies, Huang–Rhys factors, light, barriers and cross-sections. Cross-sections follow Alkauskas, Yan and Van de Walle (Phys. Rev. B 90, 075202), on each method's anharmonic curves. All take HSE06's electron–phonon coupling with the bands within 26 meV of the edge, uncorrected for the cell's charge, and a point charge's Sommerfeld factor at HSE06's harmonic mean mass. That analysis is by our own code. There is no spin–orbit coupling, dispersion term, vibrational entropy or narrowing of the gap by vibrations.", "lab_check": {"result": "This kind missed most of the marks that were set before it was compared with measurements. Only its levels passed. The figures are HSE06's, mostly for Si, Ge and GaN, and no gate oxide or silicon nitride was checked.", "levels": "Passed in HSE06 and DD-r²SCAN, and missed in the other two. 55 of 57 were found, and missed by 0.13 eV on average (10% of the gap), and by up to 0.67. DD-r²SCAN's missed by 0.13, HISS's by 0.18 and r²SCAN's by 0.28. Differences within a host missed by 0.14 eV, which is 90% of their mean size, though those over 0.2 eV had the right sign in 93% of pairs. The only three in oxides (Ga₂O₃ and ZnO) were all about 0.4 eV too shallow (34 to 71% of their depth). HSE06's gaps of GaN and AlN are 8% too narrow, and the other hybrids' 5 to 16% too wide. Oxides' gaps may be further off.", "relaxation_energies": "Missed. 20 were too large by 0.17 eV on average (53% of the measured mean), as an offset and not a factor, and the other hybrids' were larger still. In GaN about 0.07 eV of that comes from how the measured ones are defined. Changes within a host were good to 28%, and those over 0.1 eV had the right sign in 96% of pairs. Ten phonon energies were 37% too low, largely as they leave out the ions beyond the cell.", "light": "Missed. All 16 energies were too low, by 0.45 eV on average (17%; DD-r²SCAN's missed by 12% and HISS's by 11%) and by up to 1.3 in ZnO, though changes over 0.2 eV within a host all had the right sign. Ten widths in GaN were within 11% on average, but their order was unreliable.", "cross_sections": "Missed badly. 30 of 44 got a value. The 16 that release under three times their relaxation energy were off by a median factor of 10, and by up to 10⁵. The other 14 were off by a median factor of about 6,000, and by up to 10¹⁰ or more, nearly all too low, as were all 7 at attractive centres.", "barriers": "Missed. The cross-sections' own had a value for only 11, which missed by 0.02 eV on average, or as much as their size. Of the 16 classical barriers on the curves, 8 were under 0.1 eV, and the rest were 0.12 to 2.3 eV. So a high barrier or a small cross-section here doesn't show that the real capture is slow."}, "known_error": "A random sample, of 69 levels of 25 defects, was repeated in HSE06 in a cell about twice as large, at one k-point. In gaps over 2 eV the levels moved by 0.3% of the gap on average, the relaxation energies by 1.5% of their mean and the barriers by 5% of theirs. In narrower gaps those were 1.3%, 7% and 27%, the last mostly in a few cases. Cross-sections typically moved under twofold, but at worst by over 10⁵ (in Ge). By the later, fuller set of those repeats, about one in nine distances between the minima, and one in seven Huang–Rhys factors, moved by 10% or more. Searching 26 crossings in all coordinates changed their barriers by about 20% of their mean, and lowered 5 by over 0.1 eV. In a small cell, VASP's HSE06 repeated 172 sums of the two relaxation energies to 0.3% of their mean in the wider gaps, and to 0.5% in the narrower. In one more it ended in another electronic state, and was 55% higher. A barrier that rests on an extended curve is rough. Searching 47 defects again, with three times the random moves, found a state that was over 0.1 eV lower at 5 of their 154 stable charges (3%), all in oxides.", "definitions": "Q is the mass-weighted distance along the straight line from the higher charge's minimum (x = 0) to the lower's (x = 1). A charge's relaxation energy is its energy at the other's structure above its own minimum. Its phonon energy is from the cell's curvature along Q about that minimum, and its Huang–Rhys factor counts the phonons in its relaxation. A barrier on the curves is the least classical energy at which the two states meet, with the carrier at its band's edge. Tunnelling or a crossing off the line can make a real activation energy far lower, and a repulsive centre's field adds to it. Marcus's is (released − λ)²/4λ, for the mean relaxation energy λ, where the two are within twofold. A capture is inverted if it releases more than the final charge's relaxation energy. Light's energies are vertical ones, between the level and that band's edge. They're given where they lie in the gap and both charges keep the carrier on the defect, and don't show that it glows. A width is at half height, for a Gaussian. It takes one vibration along the line for all those in the cell, and so is narrower than they would give wherever soft and stiff ones both take part. A cross-section is for direct capture by many phonons alone, into one final structure, and is the coefficient over √(3kT/m), with the density-of-states mass. It leaves out capture through excited or hydrogen-like states, other vibrations, Auger capture and light, so a real one can be far larger. The carrier is taken to be in its band, though many oxides trap holes by themselves. A host's atom between the sites, with an empty site beside it, has sometimes just swung aside by about 1 Å, with its bonds whole. A small v is a vacancy.", "notes_with_values_in_HSE06_unless_they_name_another_method": ["In this host HSE06 traps a hole with no defect, about 0.13 eV from its band's edge. So a defect binds one only by as much as its level is deeper than that."], "band_gap_eV": {"HSE06": 5.66, "DD-r²SCAN": 6.82, "HISS": 6.42, "r²SCAN": 4.67}, "level_above_valence_band_eV": {"HSE06": 3.29, "DD-r²SCAN": 4.13, "HISS": 3.58, "r²SCAN": 2.94}, "distance_between_the_minima_u½Å": {"HSE06": 1.86, "DD-r²SCAN": 1.94, "HISS": 1.91, "r²SCAN": 1.78}, "longest_move_of_an_atom_Å": {"HSE06": 0.18, "DD-r²SCAN": 0.19, "HISS": 0.18, "r²SCAN": 0.18}, "part_of_each_relaxation_energy_from_ions_beyond_the_cell_eV": 0.29, "states": [{"charge": 0, "net_spin_μB": 5, "structure_in_HSE06": "One Fe lies on a 6-fold site of Y, with 6 O at 2.13 Å.", "relaxation_energy_eV": {"HSE06": 1.23, "DD-r²SCAN": 1.33, "HISS": 1.36, "r²SCAN": 1.08}, "phonon_energy_meV": {"HSE06": 51, "DD-r²SCAN": 51, "HISS": 53, "r²SCAN": 49}, "Huang_Rhys_factor": {"HSE06": 23.0, "DD-r²SCAN": 24.0, "HISS": 24.0, "r²SCAN": 20.0}}, {"charge": -1, "net_spin_μB": 4, "structure_in_HSE06": "One Fe lies on a 6-fold site of Y, with 6 O at 2.24 to 2.29 Å.", "relaxation_energy_eV": {"HSE06": 1.22, "DD-r²SCAN": 1.31, "HISS": 1.35, "r²SCAN": 1.06}, "phonon_energy_meV": {"HSE06": 46, "DD-r²SCAN": 45, "HISS": 47, "r²SCAN": 44}, "Huang_Rhys_factor": {"HSE06": 24.0, "DD-r²SCAN": 26.0, "HISS": 26.0, "r²SCAN": 21.0}}], "electron_capture": {"reaction": "Fe_Y(0) + e⁻ → Fe_Y(-1)", "centre": "neutral", "energy_released_eV": {"HSE06": 2.37, "DD-r²SCAN": 2.69, "HISS": 2.84, "r²SCAN": 1.73}, "Marcus's_barrier_eV": {"HSE06": 0.26, "DD-r²SCAN": 0.35, "HISS": 0.41, "r²SCAN": 0.1}, "emitted_light_eV": {"HSE06": 1.14, "DD-r²SCAN": 1.37, "HISS": 1.5, "r²SCAN": 0.67}, "its_width_at_0_K_eV": {"HSE06": 0.61, "DD-r²SCAN": 0.62, "HISS": 0.64}, "absorbed_light_that_frees_the_carrier_eV": {"HSE06": 3.6, "DD-r²SCAN": 4.02, "HISS": 4.2, "r²SCAN": 2.82}, "direct_multiphonon_cross_section_at_300_K_cm²": {"HSE06": 3.8e-18, "DD-r²SCAN": 4.3e-19, "HISS": 1.6e-19, "r²SCAN": 1.2e-16}, "its_range_among_the_hybrids_in_decades": 1.4, "in_HSE06": {"coupling_eV_per_u½Å": 0.016, "coupling_taken_at": "Fe_Y(-1)", "Sommerfeld_factor_at_300_K": 1.0, "coefficient_at_300_K_cm³_per_s": 6.2e-11, "cross_section_cm²": {"150 K": 2.2e-18, "450 K": 8.8e-18}, "its_activation_energy_near_300_K_eV": 0.04}}, "hole_capture": {"reaction": "Fe_Y(-1) + h⁺ → Fe_Y(0)", "centre": "attractive", "energy_released_eV": {"HSE06": 3.29, "DD-r²SCAN": 4.13, "HISS": 3.58, "r²SCAN": 2.94}, "Marcus's_barrier_eV": {"HSE06": 0.87, "DD-r²SCAN": 1.49, "HISS": 0.91, "r²SCAN": 0.81}, "emitted_light_eV": {"HSE06": 2.06, "DD-r²SCAN": 2.8, "HISS": 2.22, "r²SCAN": 1.86}, "its_width_at_0_K_eV": {"HSE06": 0.59, "DD-r²SCAN": 0.62, "HISS": 0.63, "r²SCAN": 0.55}, "absorbed_light_that_frees_the_carrier_eV": {"HSE06": 4.52, "DD-r²SCAN": 5.44, "HISS": 4.92, "r²SCAN": 4.0}, "doubts_on_the_cross_section": "With the coupling at Fe_Y(-1) instead, HSE06 gives 1e-23 cm². An attractive centre often captures much faster through its hydrogen-like states.", "direct_multiphonon_cross_section_at_300_K_cm²": {"HSE06": 2.2e-22, "DD-r²SCAN": "under 1e-24", "HISS": 7.9e-23, "r²SCAN": 1.1e-21}, "in_HSE06": {"coupling_eV_per_u½Å": 0.012, "coupling_taken_at": "Fe_Y(0)", "Sommerfeld_factor_at_300_K": 20.0, "coefficient_at_300_K_cm³_per_s": 1.5e-15, "cross_section_cm²": {"150 K": 2.8e-23, "450 K": 3.3e-21}, "its_activation_energy_near_300_K_eV": 0.14}}, "agreement_between_methods": {"the_level_lies": {"in the gap's upper half": "HSE06, DD-r²SCAN, HISS and r²SCAN"}, "the_lower_barrier_on_the_curves_is": {"the electron's": "HSE06, DD-r²SCAN, HISS and r²SCAN"}, "the_electron's_capture_is": {"inverted": "HSE06, DD-r²SCAN, HISS and r²SCAN"}, "the_hole's_capture_is": {"inverted": "HSE06, DD-r²SCAN, HISS and r²SCAN"}, "range_of_λ_among_the_hybrids_as_percent_of_its_mean": 10}, "atoms_in_HSE06": {"orbital_that_takes_the_carrier": "By Löwdin's projections at x = 0.5 and one k-point, which can make like atoms differ, it has 92% on Fe1 (mostly d), and 0% on the half of the atoms that is furthest from the defect.", "bonds_and_near_distances_that_change_most_Å_from_0_to_-1": ["O1–Fe1 2.128 → 2.294", "O5–Fe1 2.129 → 2.293", "O2–Fe1 2.128 → 2.291", "O6–Fe1 2.129 → 2.291", "O4–Fe1 2.129 → 2.242", "O3–Fe1 2.129 → 2.239"], "columns": "atom | place at x = 0, in Å from the defect's middle | move to x = 1, in Å | moments at x = 0 and 1, in μB | Bader charges likewise", "nearest_atoms": ["Fe1 | 0.00 0.00 0.00 | 0.00 0.00 0.00 | 4.26 3.70 | 1.94 1.45", "O1 | -1.39 -1.32 0.92 | -0.10 -0.07 0.13 | 0.11 0.04 | -1.44 -1.47", "O2 | -0.92 1.39 1.32 | -0.13 0.10 0.07 | 0.11 0.04 | -1.44 -1.47", "O3 | 1.32 -0.92 1.39 | 0.04 -0.10 0.07 | 0.11 0.04 | -1.44 -1.47", "O4 | -1.32 0.92 -1.39 | -0.04 0.10 -0.07 | 0.10 0.04 | -1.44 -1.47", "O5 | 0.92 -1.39 -1.32 | 0.13 -0.10 -0.07 | 0.10 0.04 | -1.44 -1.47", "O6 | 1.39 1.32 -0.92 | 0.10 0.06 -0.13 | 0.10 0.04 | -1.44 -1.47"]}, "curves_in_HSE06": {"columns": "x | Q in u½Å | the cell's energy in eV above its own minimum, of Fe_Y(0) | of Fe_Y(-1). Brackets mark a point that the curve leaves out, as one charge's electrons are changing their state there or before it, and a dash one that wasn't obtained.", "points": ["-1.44 | -2.67 | 2.620 | –", "-1.08 | -2.01 | 1.418 | (3.987)", "-0.73 | -1.36 | 0.617 | 2.929", "-0.37 | -0.69 | 0.153 | 1.800", "0.00 | 0.00 | 0.000 | 0.931", "0.25 | 0.47 | 0.064 | 0.513", "0.50 | 0.93 | 0.250 | 0.224", "0.75 | 1.40 | 0.545 | 0.055", "1.00 | 1.86 | 0.941 | 0.000", "1.40 | 2.60 | 1.756 | 0.131", "1.86 | 3.45 | 2.936 | 0.585", "2.34 | 4.36 | 4.421 | 1.382", "2.88 | 5.35 | (5.603) | 2.577"]}, "host_crystal": {"primitive_cell_Å": ["5.3045 5.3045 5.3045", "5.3045 -5.3045 -5.3045", "-5.3045 5.3045 -5.3045"], "supercell_matrix": [[-1, 1, 0], [0, -1, 1], [1, 2, 1]], "nearest_image_Å": 15, "means_over_directions_in_r²SCAN": {"optical_permittivity": 3.75, "static_permittivity": 12.8, "mean_longitudinal_optical_phonon_meV": 74}, "masses_of_one_band_and_valley_in_HSE06": {"electron": {"density_of_states": 0.52, "harmonic_mean": 0.52}, "hole": {"density_of_states": 2.9, "harmonic_mean": 2.5}}}, "run_times": ["HSE06 relaxation and search for lower electronic states in our DFT code, 3 runs (160 atoms): 37 to 79 s each on one H100.", "HSE06 in our DFT code: both charges' relaxations, the points of both curves, and the searches for lower electronic states (160 atoms): 388 s on one H100.", "HSE06 relaxation of the perfect supercell, and band edges in the primitive cell, in our DFT code (160 atoms): 20 s on one H200.", "HSE06 electron–phonon couplings with the band edges in our DFT code (160 atoms): 408 s on one H100.", "DD-r²SCAN in our DFT code: both charges' relaxations, the points of both curves, and the searches for lower electronic states (160 atoms): 579 s on one H100.", "DD-r²SCAN relaxation of the perfect supercell, and band edges in the primitive cell, in our DFT code (160 atoms): 20 s on one H200.", "HISS in our DFT code: both charges' relaxations, the points of both curves, and the searches for lower electronic states (160 atoms): 500 s on one H100.", "HISS relaxation of the perfect supercell, and band edges in the primitive cell, in our DFT code (160 atoms): 37 s on one H200.", "r²SCAN in our DFT code: both charges' relaxations, the points of both curves, and the searches for lower electronic states (160 atoms): 2,794 s on 32 vCPUs (AMD EPYC 9755).", "r²SCAN relaxation of the perfect supercell, and band edges in the primitive cell, in our DFT code (160 atoms): 18 s on 32 vCPUs (AMD EPYC)."]}